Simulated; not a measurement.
{"formula": "TcH2Br6", "space_group": "C2/c", "property": "band gap", "method": {"name": "HSE06, without phonons or spin–orbit coupling", "program": "dft", "known_error": "In our one test on a magnet of a 4d or 5d metal HSE06's gap was about 2 eV wider than the measured one, and in 44 magnetic insulators of 3d metals it missed by 0.7 eV on average."}, "notes": ["Whether the gap is direct is judged in the zone of the magnetic cell, which is twice as large as the crystal's primitive cell and folds its bands.", "The remaining notes are on the crystal's structure and ground state.", "r²SCAN+rVV10 can choose the wrong magnetic order, or give one to a crystal that really has none."], "structure": {"cell": {"a": 13.006, "b": 11.528, "c": 6.305, "beta": 97.81}, "sites": [["Tc", "4e", 0, 0.093, 0.25], ["H", "8f", 0.1251, 0.4774, 0.8021], ["Br", "8f", 0.1111, 0.0738, 0.6103], ["Br", "8f", 0.1165, 0.2351, 0.1337], ["Br", "8f", 0.1277, 0.406, 0.6141]], "relaxed_in": "r²SCAN+rVV10", "starting_structure": "a calculated one from the Alexandria database"}, "values": {"band_gap_eV": 2.41, "gap_type": "direct", "least_direct_gap_eV": 2.41}, "ground_state": {"method": "r²SCAN+rVV10", "program": "dft", "energy_above_hull_meV_per_atom": 15, "band_gap_eV": 1.55, "magnetic_order": "antiferromagnetic"}, "run_times": {"this_property": ["HSE06 single point with band energies (36 atoms, 6 k-points, bands at 8 k-points, spin-polarised): 48 s on 32 vCPUs (AMD EPYC)."]}}